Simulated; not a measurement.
{"step": "CHCCHCHC* → CCHCHC* + CH*", "face": "Co(0001)", "about": "Part of a network of reactions for the thermal atomic layer deposition of Co on itself. The slab was cut from the crystal at rev-vdW-DF2's lattice (a = 2.478, c = 4.003 Å), and is 6.0 Å thick, with its lowest 50% of atoms held. It's a magnet in rev-vdW-DF2, with up to 1.7 μB on an atom, and the learned potentials that proposed its structures take no spin. In rev-vdW-DF2's tests of this slab with Cl, CO and an adatom, a finer k-mesh than the energies' moved an energy of adsorption by up to 0.02 eV (1.2%), a wider cell (where the site was the same) by 0.01 eV (0.7%), and more held layers by 0.02 eV (0.9%), where the percentages are of those energies' mean size. r²SCAN+rVV10 makes the clean slab a stronger magnet than rev-vdW-DF2 does (1.80 μB an atom against 1.67), and can stand apart on it: counted from CH₄ and H₂, it puts a C atom 0.67 eV higher, against at most 0.13 on the pure metals without spin.", "method": "Plane-wave PAW DFT in our DFT code. rev-vdW-DF2 made the structures and vibrations, from starts that learned potentials proposed, and r²SCAN+rVV10, optB88-vdW and RPBE are single points on those structures. optB88-vdW is close kin to rev-vdW-DF2, so their agreement shows little, and RPBE has no dispersion, so it binds large fragments too weakly. A star marks what is adsorbed. Each fragment is alone in its cell on a clean face, where a film that grows is crowded and rough. Energies are electronic, with no zero-point energy unless they say so. The slab is Co64, with its lowest 32 atoms held, in a cell of 0.85 nm² by 22.5 Å, with a dipole correction. Its k-mesh is 2×2 shifted for structures and 3×3 shifted for energies, which are extrapolated from a Gaussian smearing of 0.2 eV. Each energy had a search for lower electronic states. rev-vdW-DF2's also tested for a magnet, and the other methods have spin only where it found one. Wavenumbers are with the slab held still, so by the reduced mass the stretch of a bond to one of its atoms is too low, by up to about half where that atom is much the lighter. Reactants and products are each at their lowest found, and apart, from runs that aren't among those timed here. Atoms count as bonded within 1.22 times the sum of their covalent radii plus 0.1 Å, and hollows of different stacking aren't told apart.", "search": "The learned potential PET-MAD began 18 scans and 40 guesses with the bonds half made, and refined the lowest, which it also tried at 24 other places. Another learned potential climbed from 32 copies of the lowest tops. DFT tried 3 of the lowest paths, and a lower one may exist. Moves between sites and conformers are taken to be faster than the step. One calculator jumped between all these structures, which is the likely cause of any warning on its trajectory's energy.", "known_errors": ["Against 15 barriers of small molecules on Ru, Rh, Ir and NiAl, derived from measurements (three are those of functionals that match molecular beams, one of them RPBE), the mean absolute error was 0.41 eV (46% of the mean size) in rev-vdW-DF2, 0.50 (55%) in r²SCAN+rVV10, 0.35 (39%) in optB88-vdW and 0.16 (18%) in RPBE. On average rev-vdW-DF2 put the 7 from the gas 0.56 eV (77%) too low, the 5 splittings on the surface 0.29 eV (31%) too low and the 3 recombinations 0.28 eV (22%) too high. In rev-vdW-DF2, 29 differences between them of over 0.2 eV (0.87 on average) were 58% off, and 86% had the right sign. So rev-vdW-DF2 missed our pass mark (0.2 eV and 25%, with differences under 50% off and 85% right in sign). RPBE met it. Trends between faces are barely tested. No measured case had a halogen, a precursor or a large ligand, or was on Mo or a silicide.", "A random 162 steps were searched again on PET-MAD alone, about three times as hard and from another seed. In rev-vdW-DF2 its top was over 0.1 eV lower (about 14% of a typical barrier) in 24, and that much higher in 11. Only 10 of the lower ones were converged saddles that lead to the products, and those were at most 0.5 eV lower.", "As a test of the program alone, VASP made r²SCAN+rVV10 single points on the same structures for 1099 steps of smaller fragments without spin. Its barriers differed from our DFT code's by a mean 0.004 eV (0.6% of their mean size), and by at most 0.03."], "outcome": "The top is a saddle that was converged on DFT's forces, with a negative curvature along its mode. DFT relaxations from its two sides gave the structures before and after it. Those could stop at 0.05 eV/Å, so either may be a shelf and no true minimum.", "top_above_the_reactants_eV": {"rev-vdW-DF2": 1.11, "r²SCAN+rVV10": 1.39, "optB88-vdW": 1.18, "RPBE": 1.33, "range": "0.28 eV, 22% of their mean size (0.28 eV without RPBE)"}, "reaction_energy_eV": {"rev-vdW-DF2": 0.38, "r²SCAN+rVV10": 0.91, "optB88-vdW": 0.42, "RPBE": 0.63, "range": "0.53 eV, 91% of their mean size (0.53 eV without RPBE)", "signs": "agree"}, "rates": {"about": "By transition-state theory, at kT/h over the highest in free energy of the top and the two sides, with no tunnelling, diffusion or count of equivalent paths. Where two fragments meet, a constant is per site, and is to be multiplied by both coverages. The adsorbate's atoms vibrate harmonically on a rigid slab, with imaginary modes and those under 50 cm⁻¹ raised to that, which understates the entropy of what is loosely bound.", "°C": [200, 300, 400], "forward": {"rev-vdW-DF2_zero_point_change_to_the_top_eV": -0.07, "rev-vdW-DF2_prefactor_over_the_top_at_300_°C_per_s": "6.6e+12", "log10_rate_constant_per_s": {"rev-vdW-DF2": [1.6, 3.6, 5.0], "r²SCAN+rVV10": [-1.3, 1.2, 3.0], "optB88-vdW": [0.9, 3.0, 4.5], "RPBE": [-0.7, 1.7, 3.4], "range": [2.9, 2.4, 2.0], "range_without_RPBE": [2.9, 2.4, 2.0]}}, "backward": {"rev-vdW-DF2_zero_point_change_to_the_top_eV": -0.01, "rev-vdW-DF2_prefactor_over_the_top_at_300_°C_per_s": "1.0e+13", "log10_rate_constant_per_s": {"rev-vdW-DF2": [5.2, 6.6, 7.6], "r²SCAN+rVV10": [7.9, 8.9, 9.5], "optB88-vdW": [4.9, 6.4, 7.4], "RPBE": [5.6, 6.9, 7.8], "range": [3.0, 2.5, 2.1], "range_without_RPBE": [3.0, 2.5, 2.1]}}}, "in_rev-vdW-DF2": {"apart": {"CHCCHCHC*": "C to 3 Co (×3)", "CH*": "C to 3 Co", "CCHCHC*": "C to 3 Co (×2); C to 1 Co (×2)"}, "along_the_path": {"before": {"eV_against_the_top_on_the_structures_mesh": -0.96, "parting_C6–C7_Å": 1.41, "bonded": "C to 3 Co (×3); C to 1 Co (×2)"}, "top": {"eV_against_the_top_on_the_structures_mesh": 0.0, "parting_C6–C7_Å": 1.89, "bonded": "C to 3 Co (×3); C to 1 Co (×2)"}, "after": {"eV_against_the_top_on_the_structures_mesh": -0.62, "parting_C6–C7_Å": 2.7, "bonded": "C to 3 Co (×3); C to 1 Co (×2)"}}, "at_the_top": {"bonds_to_the_slab_Å": {"C1–Co(s)": [1.84, 1.91, 1.91], "C2–Co(s)": [2.33], "C4–Co(s)": [2.25], "C6–Co(s)": [1.83, 1.89, 2.07], "C7–Co(s)": [1.87, 1.89, 2.05]}, "own_bonds_Å": {"C1–C2": 1.41, "C2–H3": 1.09, "C2–C4": 1.45, "C4–H5": 1.09, "C4–C6": 1.42, "C6–C7": 1.89, "C7–H8": 1.1}, "bader_charge_e": -1.34, "bader_charges_e": {"C1": -0.52, "C2": -0.06, "H3": 0.06, "C4": -0.07, "H5": 0.06, "C6": -0.41, "C7": -0.48, "H8": 0.08}, "work_function_eV": {"clean": 5.21, "with_it": 4.53}, "d_band_centre_of_the_bonded_atoms_when_clean_eV": -1.39, "moment_of_the_cell_μB": {"clean": 106.89, "with_it": 102.18}, "largest_move_of_a_slab_atom_Å": 0.13, "wavenumbers_cm-1": "453i 133 197 295 333 398 410 467 495 510 593 645 726 752 806 866 999 1126 1173 1259 1355 3014 3046 3060", "structure_Å": "C1 0.00 0.00 1.22; C2 -0.65 0.81 2.18; H3 -0.12 1.41 2.93; C4 -2.08 0.65 2.19; H5 -2.72 1.10 2.96; C6 -2.54 -0.29 1.23; C7 -3.50 -1.92 1.29; H8 -3.59 -2.09 2.37; Co(s) -1.22 -0.80 -0.01; Co(s) -0.01 1.51 0.04; Co(s) 1.27 -0.71 0.09; Co(s) -2.47 1.46 0.13; Co(s) -3.81 -0.64 -0.04; Co(s) -4.91 -2.82 0.10; Co(s) -2.42 -2.87 0.07"}}, "doubts": ["Some of these results are doubtful; see the notes after them."], "notes_on_the_results": {"doubts": ["CCHCHC* changes the cell's moment by -4.0 μB in rev-vdW-DF2, but by -1.8 in r²SCAN+rVV10, so their magnetic states may differ.", "The top changes the cell's moment by -4.7 μB in rev-vdW-DF2, but by -2.2 in r²SCAN+rVV10, so their magnetic states may differ."]}, "run_times": ["a search for a fragment's poses with the learned potential PET-MAD (72 atoms): 525 s on 16 vCPUs (AMD EPYC).", "a search for a step's saddles with the learned potential PET-MAD (72 atoms): 526 s on 16 vCPUs (AMD EPYC).", "rev-vdW-DF2 search for a saddle and its ends in our DFT code, with the learned potential PET-MAD choosing the steps, 2 runs (72 atoms): 578 to 1,563 s each on 16 vCPUs (Intel Xeon).", "rev-vdW-DF2 relaxation of a slab in our DFT code (64 atoms): 82 s on 16 vCPUs (Intel Xeon).", "rev-vdW-DF2 single point on a slab in our DFT code, with a search for lower electronic states, 3 runs (64 to 72 atoms): 138 to 324 s each on 16 vCPUs (Intel Xeon).", "r²SCAN+rVV10 single point on a slab in our DFT code, with a search for lower electronic states, 2 runs (64 to 72 atoms): 241 to 385 s each on 16 vCPUs (AMD EPYC).", "optB88-vdW single point on a slab in our DFT code, with a search for lower electronic states, 2 runs (64 to 72 atoms): 252 to 277 s each on 16 vCPUs (Intel Xeon).", "RPBE single point on a slab in our DFT code, with a search for lower electronic states, 2 runs (64 to 72 atoms): 124 to 287 s each on 16 vCPUs (AMD EPYC, Intel Xeon).", "searches for saddles and their ends with a learned potential, and not DFT (72 atoms): 5 s on one shared H100.", "rev-vdW-DF2 force constants of an adsorbate by finite differences in our DFT code, 2 runs (72 atoms): 549 to 912 s each on 16 vCPUs (AMD EPYC)."]}